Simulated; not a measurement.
{"formula": "Li4Be3(PO4)3Br", "space_group": "P-43n", "property": "electronic permittivity and Born charges", "method": {"name": "HSE06 perturbation theory, with the ions held, on the structure from r²SCAN", "program": "dft", "known_error": "In our tests of HSE06 on 19 crystals without moments, the electronic permittivity was typically 2% from the measured one, and at worst 35% too low."}, "notes": ["The indices and the reflectance, at normal incidence, hold well below the gap and above the vibrations, and the polarisability is by Clausius and Mossotti's relation.", "Tensors have x along a and y in the plane of a and b, and a Born tensor is that of the atom at its site's listed position, with a row for each direction of the field.", "The structure's stability wasn't tested in HSE06.", "The remaining notes are on the crystal's structure and ground state.", "The gap in r²SCAN is typically 20 to 30% too narrow, by our tests."], "values": {"electronic_permittivity": 2.44, "refractive_index": 1.56, "principal_refractive_indices": [1.561, 1.561, 1.561], "birefringence": 0.0, "reflectance_below_the_gap": 0.048, "electronic_polarisability_Å3_per_formula_unit": 20.3, "electronic_permittivity_tensor": [[2.44, 0, 0], [0, 2.44, 0], [0, 0, 2.44]], "born_charges_e": [{"site": "Li", "mean": 1.07, "tensor": [[1.07, -0.01, 0.05], [0.05, 1.07, -0.01], [-0.01, 0.05, 1.07]]}, {"site": "Be", "mean": 1.98, "tensor": [[2.23, 0, 0], [0, 1.86, 0.25], [0, -0.25, 1.86]]}, {"site": "P", "mean": 3.45, "tensor": [[3.59, 0, 0], [0, 3.38, -0.15], [0, 0.15, 3.38]]}, {"site": "O", "mean": -1.64, "tensor": [[-1.39, 0.18, 0.12], [0.22, -1.82, -0.64], [0.06, -0.66, -1.71]]}, {"site": "Br", "mean": -0.93}]}, "structure": {"cell": {"a": 8.07}, "sites": [["Li", "8e", 0.1828, 0.1828, 0.1828], ["Be", "6c", 0.25, 0.5, 0], ["P", "6d", 0.25, 0, 0.5], ["O", "24i", 0.0814, 0.3639, 0.6444], ["Br", "2a", 0, 0, 0]], "relaxed_in": "r²SCAN", "starting_structure": "a calculated one from the Materials Project"}, "ground_state": {"method": "r²SCAN", "program": "dft", "energy_above_hull_meV_per_atom": 0, "magnetic_order": "none"}, "run_times": {"this_property": ["HSE06 single point (46 atoms, 2×2×2 k-mesh): 15 s on 16 vCPUs (AMD EPYC).", "HSE06 DFPT permittivity and Born charges with their ground state (46 atoms, 2×2×2 k-mesh, further k-points of its own for the field's response): 56 s on 32 vCPUs (AMD EPYC).", "Together these used 34 vCPU-minutes."]}}